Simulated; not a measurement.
{"formula": "V3Co2Rh3", "space_group": "Immm", "property": "magnetic ground state among collinear orders", "method": {"name": "r²SCAN", "program": "dft", "known_error": "On metals of V to Ni other than oxides and halides in our tests, it told rightly whether a magnet has a net moment or is an antiferromagnet in 82 of 96, made strong magnets' net moments 14% too large on average, and gave moments to 13 of 22 that have no magnetic order. Its competing phases and elements may have used any of our builds. Put on one zero, their energies agreed within 0.13 meV per atom in nine of ten, but about one magnetic run in fifty ended in another state."}, "notes": ["The moments are spins alone, and a site's is that within a sphere whose radius is about 0.4 of its atom's shortest bond.", "A label such as V1 counts that element's sites, in the structure's order.", "The polarisation is averaged over about 0.1 eV.", "Moments that are too large can reverse the polarisation's sign, as they do in iron.", "r²SCAN puts the magnetic metals Cr, Fe and Co too low in energy beside many of their compounds, so one that has been made can seem unstable, most of all where that element is among its competing phases.", "In our tests r²SCAN made most magnetic metals' net moments too large, a few by over half. A weak moment can be several times too large, and even a large one may not be real."], "caution": "Some of these results are doubtful; see the notes after them.", "values": {"magnetic_order": "ferrimagnetic", "kind_of_order_is_decided_in_this_method": false, "net_moment_μB_per_formula_unit": 0.73, "magnetisation_T": 0.083, "site_moments_μB": {"V1": 1.22, "V2": 0.99, "Co": -1.45, "Rh1": -0.05, "Rh2": -0.14}, "spin_polarisation_at_fermi_level_percent": 41, "list_of_orders": [{"order": "the ground state's order (spins opposed in all of the Co–V2 pairs at 2.48 Å, all at 2.55 Å, none of the Co–Co pairs at 2.59 Å, none of the V1–V2 pairs at 2.80 Å and all of the Co–V1 pairs at 3.81 Å)", "energy_meV_per_magnetic_atom": -0.1}, {"order": "spins opposed in all of the Co–V2 pairs at 2.48 Å, all at 2.55 Å, none of the Co–Co pairs at 2.59 Å, all of the V1–V2 pairs at 2.80 Å and none of the Co–V1 pairs at 3.81 Å (0.7 to 0.9 μB on V)", "energy_meV_per_magnetic_atom": 0}, {"order": "spins opposed in all of the Co–V2 pairs at 2.48 Å, none at 2.55 Å, all of the Co–Co pairs at 2.59 Å, none of the V1–V2 pairs at 2.80 Å and none of the Co–V1 pairs at 3.81 Å (0.2 to 1.1 μB on V)", "energy_meV_per_magnetic_atom": 0.1}]}, "structure": {"cell": {"a": 3.548, "b": 3.774, "c": 15.315}, "sites": [["V", "2a", 0, 0, 0], ["V", "4j", 0.5, 0, 0.362], ["Co", "4i", 0, 0, 0.252], ["Rh", "2c", 0.5, 0.5, 0], ["Rh", "4j", 0.5, 0, 0.1284]], "relaxed_in": "r²SCAN", "starting_structure": "a calculated one from the Alexandria database"}, "ground_state": {"method": "r²SCAN", "program": "dft", "energy_above_hull_meV_per_atom": 85}, "notes_on_the_results": {"notes": ["By their coarse meshes of k-points, the list's energies can be several meV off.", "The magnetic order is undecided, since the lowest states are too close to rank with confidence. One of them has a net moment of 1.7 μB per formula unit, and the values are for another. Spins are opposed in all of the Co–V2 pairs at 2.45 Å and in all at 2.57 Å.", "This is the lowest state found from 25 collinear starts. The list's distances and energies, per V or Co atom, are from rougher runs with fewer k-points, on the structure relaxed from parallel spins. With the two compared states relaxed and with the full k-points, this state lies 5.0 meV per V or Co atom below the state that parallel spins led to. Some spins of a parallel start turned over by themselves, so there is no relaxed parallel state to compare with. The list leaves out further states, from +0.7 up."]}}